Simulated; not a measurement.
{"series": "Loss of OMe2 from M(OMe)4(OMe2) as a neutral molecule, in the gas", "what_changes": "the central atom, M", "about": "These values are gathered from the members' own records, and the series may have further members that aren't given here. A pair of members is compared in the methods that have both. The methods disagree on it if two put it in opposite orders, each by more than any stated margin, and it's otherwise too close to tell if one is within that margin. Signs are counted likewise. A percentage is null where the mean size is within the margin. Agreement between methods doesn't show that they're right.", "quantities": [{"quantity": "the reaction's enthalpy at 298 K, in kJ/mol", "methods_and_checks": ["Single points, in Gaussian bases, on PBE0-D3(BJ) structures, with shared vibrational and spin–orbit terms. CCSD(T) is in a triple-zeta basis, with MP2's correction to quadruple zeta. A member may never have been made. The check that follows covers only the members that are marked as within it. On 25 measured binding enthalpies of neutral ligands (mostly CO on transition metals, and amines and ethers on group 13), ωB97M-V is off by a mean of 13 kJ/mol (12%), and misses the marks that were set beforehand."], "members": [{"member": "Ti(OMe)4(OMe2)", "ωB97M-V": 38.7, "PBE0-D3(BJ)": 29.2, "r²SCAN-D4": 37.3, "ωB97M(2)": 40.3, "CCSD(T)": 46.1}, {"member": "Zr(OMe)4(OMe2)", "ωB97M-V": 45.7, "PBE0-D3(BJ)": 36.9, "r²SCAN-D4": 44.0, "ωB97M(2)": 45.0, "CCSD(T)": 48.2}, {"member": "Hf(OMe)4(OMe2)", "ωB97M-V": 49.3, "PBE0-D3(BJ)": 39.1, "r²SCAN-D4": 46.1, "ωB97M(2)": 49.7, "CCSD(T)": 49.7}], "agreement": {"margin": 4.0, "all methods": {"on_each_member's_sign": {"agree": 3, "disagree": 0}, "on_each_pair's_order": {"agree": 0, "disagree": 0, "too_close_to_tell": 3}}, "PBE0-D3(BJ) against ωB97M-V": {"on_each_member's_sign": {"agree": 3, "disagree": 0}, "on_each_pair's_order": {"agree": 2, "disagree": 0, "too_close_to_tell": 1}, "mean_difference": -9.5, "mean_absolute_difference_as_percent_of_the_mean_size": 21.3, "mean_absolute_difference_in_changes_between_members_as_percent_of_their_mean_size": 13.2}, "r²SCAN-D4 against ωB97M-V": {"on_each_member's_sign": {"agree": 3, "disagree": 0}, "on_each_pair's_order": {"agree": 2, "disagree": 0, "too_close_to_tell": 1}, "mean_difference": -2.1, "mean_absolute_difference_as_percent_of_the_mean_size": 4.7, "mean_absolute_difference_in_changes_between_members_as_percent_of_their_mean_size": 17.0}, "ωB97M(2) against ωB97M-V": {"on_each_member's_sign": {"agree": 3, "disagree": 0}, "on_each_pair's_order": {"agree": 2, "disagree": 0, "too_close_to_tell": 1}, "mean_difference": 0.433, "mean_absolute_difference_as_percent_of_the_mean_size": 2.0, "mean_absolute_difference_in_changes_between_members_as_percent_of_their_mean_size": 21.7}, "CCSD(T) against ωB97M-V": {"on_each_member's_sign": {"agree": 3, "disagree": 0}, "on_each_pair's_order": {"agree": 0, "disagree": 0, "too_close_to_tell": 3}, "mean_difference": 3.43, "mean_absolute_difference_as_percent_of_the_mean_size": 7.7, "mean_absolute_difference_in_changes_between_members_as_percent_of_their_mean_size": 66.0}}}, {"quantity": "the length of the bond that breaks, in Å", "methods_and_checks": ["Relaxed in PBE0-D3(BJ), in the DFT code. On 33 measured gas-phase bond lengths, PBE0-D3(BJ) is off by a mean of 0.009 Å (0.5%), and passes the marks that were set beforehand."], "members": [{"member": "Ti(OMe)4(OMe2)", "PBE0-D3(BJ)": 2.376}, {"member": "Zr(OMe)4(OMe2)", "PBE0-D3(BJ)": 2.45}, {"member": "Hf(OMe)4(OMe2)", "PBE0-D3(BJ)": 2.39}]}]}